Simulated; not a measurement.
{"property": "XPS core-level shifts at a defect", "host": "α-Al₂O₃", "formula": "Al2O3", "space_group": "R-3c", "defect": "F on a site of O next to Hf on a site of Al", "symbol": "F_O–Hf_Al(-2)", "charge": -2, "series": ["Core-level shifts of F in α-Al₂O₃", "Core-level shifts of Hf in α-Al₂O₃", "Core-level shifts of the host's atoms around a guest on a site of O next to Hf on a site of Al in α-Al₂O₃"], "method": "Every value is calculated by DFT, and not measured, in the plane-wave PAW program VASP 6.6.1. The cell has 190 sites, on a lattice from r²SCAN in our DFT code, with one mean-value k-point, a cutoff of 410 eV and the PAW files Al_GW, F, Hf_sv_GW and O. The start is the lowest state of this charge in an earlier search of many sites, shapes and spins, in r²SCAN and HSE06. Its relaxation is in the meta-GGA r²SCAN, as a closed shell. That state's bonds, charges and core levels are used to choose at most three atoms, within 5.5 Å of the defect. On that structure, r²SCAN, the screened hybrid HSE06 and the GGA PBEsol give each one's binding energy as the difference of two total energies (ΔSCF), without and with a whole core hole. Its electron leaves the cell, the valence electrons relax, and the atoms and the other core electrons are held. The hole has no spin, and there is no spin–orbit coupling. Such an energy holds a constant of the PAW file, so only its shift is given, from a reference in the same supercell. Our own code aligns each cell with the perfect one by its far atoms' core levels, and takes out the potential of a charged defect's images, as Kumagai and Oba's point charges (Phys. Rev. B 89, 195205) in the crystal's calculated static permittivity. Bader charges are from critic2, with the smooth valence density summed in the whole density's basins, so they can differ from all-electron ones. The warm-ups start from neutral atoms' density, which in a charged cell draws a harmless warning from VASP's mixer (BRMIX).", "definitions": "A positive shift is to a higher binding energy. It's that between two peaks of one sample, with one Fermi level, in the limit of few defects. A defect that moves the Fermi level also moves all the peaks together, which isn't counted. A charged defect's own potential is counted, with no screening by free carriers or by a nearby defect of the other sign. The initial-state part is from the Kohn–Sham core level in the ground state, and the screening part is the rest, which is negative where the electrons screen the hole better than at the reference. The final state is the one that an SCF with a closed shell reached, and there are no satellites, widths or intensities. Few atoms lie beside a dilute defect, so a shift doesn't show that its peak could be seen. A small v is a vacancy.", "lab_check": "This method missed its lab check, whose mark was a mean miss of 25%. On 36 shifts of a host's atom with one or two known bonds changed, r²SCAN's mean miss was 0.63 eV, or 56% of the measured shifts' mean size (59% in HSE06 and 52% in PBEsol). Of the 34 that were measured at 0.3 eV or more, it gave 33 the right sign and 1 almost no shift, but it gave the smaller shift of Si–H in silicon the wrong sign. All are lines of O, C, Si, Ge or As, so no metal's line was checked, and none was measured at a lone defect in a bulk crystal. They are of the same bond at a surface, at an interface or in a film, where its strain, screening and charge differ. Our shift was too large in 13 of the 14 where our defect was charged (mostly O–H), and too small in 15 of the 22 where it was neutral. On 6 shifts between two forms of a guest, mostly in heavily doped or implanted samples, r²SCAN's mean miss was 2.55 eV (89%), with every sign right. Most of that miss is from two shifts in SiO₂ between forms of opposite charge, which it made about 2.5 times too large.", "known_error": "In our tests in r²SCAN, a cell about twice as large moved 35 shifts at 16 charged defects by a mean 0.02 eV (1.5% of their mean size) and at most 0.08, and 12 shifts at 6 neutral ones by a mean 0.04 eV (6%) and at most 0.15, at a deep defect in silicon. A cutoff of 600 eV with harder PAW files for the light elements moved 20 shifts by a mean 0.01 eV (0.7%). Like atoms' core levels in the perfect cells differ by up to 0.04 eV, and mostly by under 0.01, so a shift of under 0.1 eV means little. Searching 61 defects again, with three times the random moves, found a lower state at 7 of their 183 stable charges (4%).", "notes": ["In our tests on a few gas molecules, this PAW file for Hf, with its frozen core, made Hf 4f shifts from the HfO₂ molecule's line about 0.3 eV (19%) larger than all-electron ΔSCF's in PySCF.", "In our tests on a few gas molecules, the frozen core of this PAW file for Al put two Al 2p shifts a mean 0.15 eV (12%) off all-electron ΔSCF's in PySCF."], "lines": [{"line": "F 1s", "atom": "F1", "which": "the defect's own F", "neighbours_in_r²SCAN": "2 Al at 1.82 to 1.93 Å, 5 O at 2.16 to 2.36 Å and 1 Hf at 2.18 Å", "Bader_charge_in_r²SCAN_e": -0.92, "against": "the line of F_O(+1) in the same crystal", "shift_eV": {"r²SCAN": -4.34, "HSE06": -4.3, "PBEsol": -4.09}, "agreement_between_methods": "The three methods agree on the sign. They span 0.25 eV, or 6% of their mean size.", "parts_in_r²SCAN_eV": {"initial_state": -4.14, "screening": -0.2}, "alignment_and_images_included_in_r²SCAN_eV": -0.91, "reference_sites_in_r²SCAN": [{"neighbours": "4 Al at 1.94 to 2.18 Å", "Bader_charge_e": -0.94}]}, {"line": "Hf 4f", "atom": "Hf2", "which": "the defect's own Hf", "neighbours_in_r²SCAN": "5 O at 2.08 to 2.46 Å, 1 F at 2.18 Å and 1 Al at 2.60 Å", "Bader_charge_in_r²SCAN_e": 1.21, "against": "the line of Hf_Al(+1) in the same crystal", "shift_eV": {"r²SCAN": -4.17, "HSE06": -4.24, "PBEsol": -3.78}, "agreement_between_methods": "The three methods agree on the sign. They span 0.46 eV, or 11% of their mean size.", "parts_in_r²SCAN_eV": {"initial_state": -3.54, "screening": -0.63}, "alignment_and_images_included_in_r²SCAN_eV": -0.99, "reference_sites_in_r²SCAN": [{"neighbours": "6 O at 1.97 to 2.12 Å", "Bader_charge_e": 2.6}]}, {"line": "Al 2p", "atom": "Al4", "which": "the Al whose bonds the defect changes most, or one of several such, which is on or near a site of its own, 1.8 Å from the nearest part of the defect", "neighbours_in_r²SCAN": "1 F at 1.82 Å and 5 O at 1.96 to 2.10 Å", "Bader_charge_in_r²SCAN_e": 2.0, "against": "the line of Al in the perfect crystal", "shift_eV": {"r²SCAN": -1.91, "HSE06": -1.85, "PBEsol": -1.84}, "agreement_between_methods": "The three methods agree on the sign. They span 0.07 eV, or 4% of their mean size.", "parts_in_r²SCAN_eV": {"initial_state": -1.18, "screening": -0.73}, "alignment_and_images_included_in_r²SCAN_eV": -0.56, "reference_sites_in_r²SCAN": [{"neighbours": "6 O at 1.86 to 1.97 Å", "Bader_charge_e": 2.51}]}], "structure_in_r²SCAN": {"shape": "One F lies between the sites, with 2 Al at 1.82 to 1.93 Å, 5 O at 2.16 to 2.36 Å and 1 Hf at 2.18 Å. One Hf lies 0.42 Å from a 6-fold site of Al, with 5 O at 2.08 to 2.46 Å, 1 F at 2.18 Å and 1 Al at 2.60 Å. A 4-fold site of O is empty, 1.67 Å from the F and 1.44 Å from the Hf. Those two atoms are 2.18 Å apart.", "largest_force_eV_per_Å": 0.02, "triplet_above_the_closed_shell_at_this_structure_and_k_point_eV": 0.92, "nearest_and_most_shifted_atoms": {"columns": "atom, x, y and z (Å from the defect's middle), Bader charge (e), and initial-state shift (eV; Al 2p, F 1s, Hf 4f and O 1s) from its own site in the perfect crystal, or for one of the defect's own atoms from its reference", "rows": ["F1 0.294 1.080 0.438 -0.92 -4.14", "Hf2 0.203 -1.073 0.114 +1.21 -3.54", "Al3 -1.810 0.005 -1.753 +2.02 -1.42", "Al4 0.433 1.290 -1.364 +2.00 -1.18", "Al5 0.403 1.344 2.350 +2.52 -0.23", "Al6 -2.056 0.002 0.813 +2.29 -1.80", "O7 -0.392 -2.939 -0.589 -1.59 -0.60", "O8 1.334 -0.224 1.809 -1.59 -1.16", "O9 2.237 -1.201 -0.620 -1.62 -0.95", "O10 -1.129 -1.369 1.797 -1.62 -0.99", "O11 -1.400 1.520 1.752 -1.67 -1.13", "O12 -0.361 2.964 -0.612 -1.67 -1.03", "O13 2.262 1.299 -0.647 -1.67 -1.15", "O14 1.376 2.799 1.642 -1.67 -0.70", "O15 1.145 -2.715 1.689 -1.64 -1.13", "O16 -2.737 1.309 -0.515 -1.70 -0.83", "O17 -2.843 -1.362 -0.586 -1.70 -1.24", "O18 1.287 0.129 -2.893 -1.70 -1.16"]}, "references": {"F_O(+1)": "One F lies on a 4-fold site of O, with 4 Al at 1.94 to 2.18 Å.", "Hf_Al(+1)": "One Hf lies on a 6-fold site of Al, with 6 O at 1.97 to 2.12 Å."}, "primitive_cell_Å": ["-4.7596 0.0000 0.0000", "2.3798 -4.1219 0.0000", "-2.3798 1.3740 4.3321"], "supercell_matrix": [[-2, -3, -1], [0, 2, -1], [3, 0, -1]], "nearest_image_Å": 12.7}, "run_times": ["r²SCAN relaxation in VASP, with core levels and a triplet's single point, 3 runs (190 atoms): 535 to 569 s each on 16 vCPUs (AMD EPYC, Intel Xeon).", "r²SCAN relaxation of the perfect cell in VASP, with core levels and Bader charges (190 atoms): 284 s on 16 vCPUs (AMD EPYC).", "r²SCAN single point in VASP, and its Bader charges in critic2, 4 runs (190 atoms): 168 to 267 s each on 16 vCPUs (AMD EPYC, Intel Xeon).", "r²SCAN single points without a core hole and with each, in VASP, from a semilocal warm-up, 5 runs (190 atoms): 305 to 805 s each on 16 vCPUs (AMD EPYC, Intel Xeon).", "HSE06 single point without a core hole, in VASP, from a semilocal warm-up, 4 runs (190 atoms): 828 to 1,500 s each on 16 vCPUs (AMD EPYC, Intel Xeon).", "HSE06 single point with a core hole, in VASP, from a semilocal warm-up, 7 runs (190 atoms): 1,090 to 1,509 s each on 16 vCPUs (AMD EPYC, Intel Xeon).", "PBEsol single points without a core hole and with each, in VASP, from a semilocal warm-up, 5 runs (190 atoms): 177 to 435 s each on 16 vCPUs (AMD EPYC).", "PBEsol single point without a core hole, in VASP, from a semilocal warm-up (190 atoms): 63 s on 16 vCPUs (Intel Xeon)."]}